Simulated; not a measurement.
{"pair": "Mn–Bi", "atomic_numbers": [25, 83], "series": ["Short-range repulsion between Mn and another atom", "Short-range repulsion between Bi and another atom"], "about": "The energy of two neutral atoms as they're pushed together, over that of the separate atoms in the same method. It sets how an ion scatters and slows in plasma etching, sputtering and implantation. Each value is that of the lowest electronic state found with the nuclei at rest. A real collision can be too fast to stay in that state, and can eject electrons, and in a solid the neighbours change the last few eV.", "method": "All-electron calculations in PySCF, spin-unrestricted, with scalar relativity (spin-free X2C), Gaussian nuclei, density fitting and no spin–orbit coupling. The basis is Dyall's uncontracted all-electron triple-zeta one, to which we added even-tempered diffuse functions, and d and f functions in its gaps. It has no counterpoise correction. Of the functionals, r²SCAN is the main one, and only ωB97M-V has a term for dispersion.", "search": "At each distance r²SCAN searched the spins and the numbers of filled σ, π, δ and φ orbitals, in the like double-zeta basis, with real orbitals and the symmetry C2v. It moved one electron at a time, tried the neighbouring distances' configurations and orbitals, and tried opposite spins on the two atoms. The other methods ranked up to twelve of its configurations within 2 eV of its lowest, in that basis. Its own lowest few and each of theirs were then run in the triple-zeta basis, where each method gives its lowest. They all start from r²SCAN's orbitals, so they can miss a state that it puts higher or lacks, as where Hartree–Fock would part the two spins further, or slide into another of the same symmetry. No solution's stability was tested, so one may be a saddle point, and too high. For each free atom, up to eight within 2 eV were run in every method. A d-block atom was also run from every high-spin filling of its s and d orbitals, and of their hybrids. Under about 100 eV, Hartree–Fock then made a like search of its own for the pair, and gives the lower of its two results. MP2 and CCSD(T) weren't run on that search's states.", "correlated_methods": "CCSD(T) is unrestricted MP2 in the triple-zeta basis, plus the difference between CCSD(T) and MP2 in the double-zeta one, without its highest empty orbitals. For the pair it's the lowest over the configurations that are lowest in r²SCAN, ωB97M-V or MP2. A run with an amplitude over 0.6 has broken down, and isn't counted, for the pair or for an atom. CCSD(T) also needs the same Hartree–Fock determinant in both bases. So under 100 eV it isn't given where a jump in the difference between their MP2 correlation energies suggests otherwise, as at about 0.2% of points. MP2 and CCSD(T) correlate the outer 36 of the 108 electrons, and are given only at distances where a gap still lies between those and the rest. In MP2 tests of four heavy pairs that freeze shallow shells, that raised the repulsion by up to 4% at 20 to 110 eV, and by up to 16% at a few eV.", "formulas": "ZBL, Kr–C and Molière aren't calculations of this pair. They're the general screened Coulomb formulas that simulators of sputtering and implantation use, with the last two on Firsov's screening length, as in SDTrimSP's manual (Mutzke et al., report IPP 2019-02).", "numerical_checks": "A sample of 89 pairs was searched again, about twice as widely. Atoms with open d shells are the hardest to search, and there is one such atom in 39 of those pairs, and two in 14. Of the sample's 1845 distances, the second search was over 0.05 eV lower at 5 (at worst by 0.08 eV, for Mg–La at 2.2 Å, or 4% of its energy of 2.11 eV), and the first at 4 (at worst by 0.12 eV, for Br–Zr at 2 Å, or 7.1% of its energy of -1.67 eV). At 24 test geometries of 12 pairs, a much finer grid, exact integrals on the same density, and dropping fewer nearly dependent functions each moved r²SCAN's repulsion by at most 0.004 eV, and at most 0.7%.", "lab_check": "This sort of pair hasn't been checked against measurements, which we have only for pairs of noble gases. Pairs of noble gases missed our check against 26 curves of 14 pairs, which were fitted to the scattering of fast beams between 1954 and 1974, and mostly come from one review (Leonas, Sov. Phys. Usp. 15, 266 (1973)). At the middles of those curves, from 0.4 to 78 eV, r²SCAN's closest approach is off by a mean 5.4% (the mark was 5%, the signed mean is +3.7% and the worst 13%), CCSD(T)'s by 5.4% and the ZBL formula's by 9.7%. In its changes between pairs, of a mean 0.61 Å, r²SCAN is off by 21% (the mark was a third), with the right sign in 219 of the 222 over 0.1 Å.", "doubts": ["All the methods lack spin–orbit coupling, which is strong in Bi. In rough tests of six pairs with W, Pt, Pb or Bi (smeared r²SCAN without spin, in the double-zeta basis), it raised the repulsion by 8 to 48% at 2 to 5 eV, and moved it by up to 5% near 35 eV, and by at most 0.6% over 200 eV. So the last few eV are probably too low, and the free atom's spin needn't be the real one's.", "Some of these results are doubtful; see the notes after them."], "free_atoms_in_r²SCAN": {"Mn": {"spin": 5, "highest_filled_level_eV": -4.55}, "Bi": {"spin": 3, "highest_filled_level_eV": -5.56}}, "energies_eV": [{"distance_Å": 0.35, "r²SCAN": 7510.5, "LDA": 7490.3, "PBE0": 7505.3, "ωB97M-V": 7509.8, "Hartree–Fock": 7519.7, "ZBL": 8119.7, "Kr–C": 7369.1, "Molière": 8322.7}, {"distance_Å": 0.4, "r²SCAN": 5136.3, "LDA": 5119.3, "PBE0": 5132.1, "ωB97M-V": 5135.5, "Hartree–Fock": 5144.0, "ZBL": 5608.8, "Kr–C": 5048.4, "Molière": 5962.7}, {"distance_Å": 0.45, "r²SCAN": 3640.0, "LDA": 3625.5, "PBE0": 3636.9, "ωB97M-V": 3639.8, "Hartree–Fock": 3648.0, "MP2": 3640.9, "CCSD(T)": 3642.1, "ZBL": 3983.4, "Kr–C": 3551.3, "Molière": 4363.6}, {"distance_Å": 0.5, "r²SCAN": 2643.9, "LDA": 2631.1, "PBE0": 2641.5, "ωB97M-V": 2644.1, "Hartree–Fock": 2652.8, "MP2": 2645.1, "CCSD(T)": 2646.6, "ZBL": 2893.5, "Kr–C": 2553.4, "Molière": 3243.6}, {"distance_Å": 0.6, "r²SCAN": 1434.7, "LDA": 1424.7, "PBE0": 1433.0, "ωB97M-V": 1435.2, "Hartree–Fock": 1443.0, "MP2": 1435.5, "CCSD(T)": 1437.0, "ZBL": 1608.9, "Kr–C": 1391.0, "Molière": 1852.6}, {"distance_Å": 0.7, "r²SCAN": 810.7, "LDA": 803.3, "PBE0": 810.0, "ωB97M-V": 811.8, "Hartree–Fock": 819.2, "MP2": 811.3, "CCSD(T)": 813.0, "ZBL": 943.0, "Kr–C": 799.1, "Molière": 1091.2}, {"distance_Å": 0.8, "r²SCAN": 485.3, "LDA": 479.0, "PBE0": 484.9, "ωB97M-V": 486.5, "Hartree–Fock": 494.3, "MP2": 485.4, "CCSD(T)": 487.5, "ZBL": 574.7, "Kr–C": 477.0, "Molière": 656.6}, {"distance_Å": 0.9, "r²SCAN": 305.1, "LDA": 299.6, "PBE0": 305.1, "ωB97M-V": 306.5, "Hartree–Fock": 314.9, "MP2": 304.9, "CCSD(T)": 307.3, "ZBL": 361.3, "Kr–C": 292.9, "Molière": 401.5}, {"distance_Å": 1.0, "r²SCAN": 198.9, "LDA": 193.9, "PBE0": 198.8, "ωB97M-V": 199.9, "Hartree–Fock": 208.0, "MP2": 198.3, "CCSD(T)": 200.6, "ZBL": 233.0, "Kr–C": 183.5, "Molière": 248.6}, {"distance_Å": 1.1, "r²SCAN": 131.6, "LDA": 126.9, "PBE0": 131.7, "ωB97M-V": 132.5, "Hartree–Fock": 140.6, "MP2": 131.3, "CCSD(T)": 133.2, "ZBL": 153.7, "Kr–C": 116.8, "Molière": 155.5}, {"distance_Å": 1.2, "r²SCAN": 87.02, "LDA": 82.75, "PBE0": 87.59, "ωB97M-V": 88.23, "Hartree–Fock": 95.47, "MP2": 87.66, "CCSD(T)": 88.78, "ZBL": 103.4, "Kr–C": 75.24, "Molière": 98.08}, {"distance_Å": 1.3, "r²SCAN": 57.6, "LDA": 53.75, "PBE0": 58.18, "ωB97M-V": 58.65, "Hartree–Fock": 64.58, "MP2": 57.73, "CCSD(T)": 58.84, "ZBL": 70.88, "Kr–C": 48.91, "Molière": 62.29}, {"distance_Å": 1.4, "r²SCAN": 38.13, "LDA": 35.13, "PBE0": 38.64, "ωB97M-V": 39.3, "Hartree–Fock": 43.75, "MP2": 38.76, "CCSD(T)": 39.39, "ZBL": 49.39, "Kr–C": 32.03, "Molière": 39.8}, {"distance_Å": 1.5, "r²SCAN": 24.87, "LDA": 22.48, "PBE0": 25.4, "ωB97M-V": 26.02, "Hartree–Fock": 30.07, "MP2": 25.7, "CCSD(T)": 26.07, "ZBL": 34.94, "Kr–C": 21.11, "Molière": 25.56}, {"distance_Å": 1.6, "r²SCAN": 16.15, "LDA": 13.84, "PBE0": 16.68, "ωB97M-V": 17.26, "Hartree–Fock": 20.98, "MP2": 17.15, "CCSD(T)": 17.31, "ZBL": 25.06, "Kr–C": 13.98, "Molière": 16.49}, {"distance_Å": 1.8, "r²SCAN": 6.242, "LDA": 3.982, "PBE0": 6.76, "ωB97M-V": 7.17, "Hartree–Fock": 10.4, "MP2": 7.13, "CCSD(T)": 7.276, "ZBL": 13.35, "Kr–C": 6.206, "Molière": 6.937}, {"distance_Å": 2.0, "r²SCAN": 1.575, "LDA": -0.055, "PBE0": 2.063, "ωB97M-V": 2.54, "Hartree–Fock": 4.991, "MP2": 2.952, "CCSD(T)": 2.634, "ZBL": 7.402, "Kr–C": 2.792, "Molière": 2.956}, {"distance_Å": 2.2, "r²SCAN": -0.391, "LDA": -1.721, "PBE0": 0.037, "ωB97M-V": 0.525, "Hartree–Fock": 2.363, "MP2": 0.877, "CCSD(T)": 0.631, "ZBL": 4.229, "Kr–C": 1.269, "Molière": 1.272}, {"distance_Å": 2.4, "r²SCAN": -1.078, "LDA": -2.176, "PBE0": -0.706, "ωB97M-V": -0.217, "Hartree–Fock": 0.935, "MP2": 0.09, "CCSD(T)": -0.119, "ZBL": 2.472, "Kr–C": 0.582, "Molière": 0.552}], "closest_approach": {"about": "The turning point of a head-on collision with that energy in the centre-of-mass frame, by interpolating each method's energies.", "values": [{"energy_eV": 1, "distance_Å": {"r²SCAN": 2.042, "LDA": 1.928, "PBE0": 2.082, "ωB97M-V": 2.134, "Hartree–Fock": 2.387, "MP2": 2.182, "CCSD(T)": 2.148, "ZBL": 2.752, "Kr–C": 2.261, "Molière": 2.257}, "formulas'_errors_in_%_of_r²SCAN's_distance": {"ZBL": 34.7, "Kr–C": 10.7, "Molière": 10.5}, "of_the_methods_but_Hartree–Fock": {"spread_in_%_of_r²SCAN's_distance": 12.5, "against_ZBL": "all stop the atoms closer together"}}, {"energy_eV": 3, "distance_Å": {"r²SCAN": 1.919, "LDA": 1.835, "PBE0": 1.945, "ωB97M-V": 1.971, "Hartree–Fock": 2.139, "MP2": 1.997, "CCSD(T)": 1.977, "ZBL": 2.327, "Kr–C": 1.982, "Molière": 1.996}, "formulas'_errors_in_%_of_r²SCAN's_distance": {"ZBL": 21.2, "Kr–C": 3.3, "Molière": 4.0}, "of_the_methods_but_Hartree–Fock": {"spread_in_%_of_r²SCAN's_distance": 8.4, "against_ZBL": "all stop the atoms closer together"}}, {"energy_eV": 10, "distance_Å": {"r²SCAN": 1.705, "LDA": 1.659, "PBE0": 1.717, "ωB97M-V": 1.727, "Hartree–Fock": 1.811, "MP2": 1.723, "CCSD(T)": 1.729, "ZBL": 1.897, "Kr–C": 1.682, "Molière": 1.715}, "formulas'_errors_in_%_of_r²SCAN's_distance": {"ZBL": 11.2, "Kr–C": -1.4, "Molière": 0.6}, "of_the_methods_but_Hartree–Fock": {"spread_in_%_of_r²SCAN's_distance": 4.1, "against_ZBL": "all stop the atoms closer together"}}, {"energy_eV": 30, "distance_Å": {"r²SCAN": 1.456, "LDA": 1.436, "PBE0": 1.46, "ωB97M-V": 1.466, "Hartree–Fock": 1.501, "MP2": 1.462, "CCSD(T)": 1.466, "ZBL": 1.545, "Kr–C": 1.416, "Molière": 1.464}, "formulas'_errors_in_%_of_r²SCAN's_distance": {"ZBL": 6.1, "Kr–C": -2.8, "Molière": 0.5}, "of_the_methods_but_Hartree–Fock": {"spread_in_%_of_r²SCAN's_distance": 2.1, "against_ZBL": "all stop the atoms closer together"}}, {"energy_eV": 100, "distance_Å": {"r²SCAN": 1.166, "LDA": 1.156, "PBE0": 1.167, "ωB97M-V": 1.169, "Hartree–Fock": 1.188, "MP2": 1.168, "CCSD(T)": 1.171, "ZBL": 1.209, "Kr–C": 1.135, "Molière": 1.196}, "formulas'_errors_in_%_of_r²SCAN's_distance": {"ZBL": 3.6, "Kr–C": -2.7, "Molière": 2.5}, "of_the_methods_but_Hartree–Fock": {"spread_in_%_of_r²SCAN's_distance": 1.3, "against_ZBL": "all stop the atoms closer together"}}, {"energy_eV": 300, "distance_Å": {"r²SCAN": 0.904, "LDA": 0.9, "PBE0": 0.904, "ωB97M-V": 0.905, "Hartree–Fock": 0.911, "MP2": 0.904, "CCSD(T)": 0.905, "ZBL": 0.942, "Kr–C": 0.895, "Molière": 0.961}, "formulas'_errors_in_%_of_r²SCAN's_distance": {"ZBL": 4.2, "Kr–C": -1.0, "Molière": 6.3}, "of_the_methods_but_Hartree–Fock": {"spread_in_%_of_r²SCAN's_distance": 0.6, "against_ZBL": "all stop the atoms closer together"}}, {"energy_eV": 1000, "distance_Å": {"r²SCAN": 0.662, "LDA": 0.661, "PBE0": 0.662, "ωB97M-V": 0.662, "Hartree–Fock": 0.664, "MP2": 0.662, "CCSD(T)": 0.663, "ZBL": 0.689, "Kr–C": 0.659, "Molière": 0.717}, "formulas'_errors_in_%_of_r²SCAN's_distance": {"ZBL": 4.0, "Kr–C": -0.5, "Molière": 8.3}, "of_the_methods_but_Hartree–Fock": {"spread_in_%_of_r²SCAN's_distance": 0.3, "against_ZBL": "all stop the atoms closer together"}}, {"energy_eV": 3000, "distance_Å": {"r²SCAN": 0.48, "LDA": 0.4793, "PBE0": 0.4799, "ωB97M-V": 0.48, "Hartree–Fock": 0.4805, "MP2": 0.4802, "CCSD(T)": 0.4803, "ZBL": 0.4942, "Kr–C": 0.4752, "Molière": 0.514}, "formulas'_errors_in_%_of_r²SCAN's_distance": {"ZBL": 3.0, "Kr–C": -1.0, "Molière": 7.0}, "of_the_methods_but_Hartree–Fock": {"spread_in_%_of_r²SCAN's_distance": 0.2, "against_ZBL": "all stop the atoms closer together"}}]}, "momentum_transfer_cross_section": {"about": "The classical scattering integral of 1 − cos θ over the impact area, at that energy in the centre-of-mass frame, by our own quadrature. A calculated curve counts only where it's positive, so the pair's attraction is left out. The nuclear stopping is the energy that the moving atom loses to one at rest, integrated over the impact area, and so is that area times half its loss in a head-on collision. It's for the elements' mean masses, and leaves out electronic stopping.", "values": [{"energy_eV": 100, "area_Å²": {"r²SCAN": 4.95, "LDA": 4.85, "PBE0": 4.96, "ωB97M-V": 4.97, "MP2": 4.94, "CCSD(T)": 4.98, "ZBL": 5.31, "Kr–C": 4.63, "Molière": 5.07}, "formulas'_errors_in_%_of_r²SCAN's_area": {"ZBL": 7.3, "Kr–C": -6.5, "Molière": 2.4}, "nuclear_stopping": {"Mn on Bi": {"energy_in_the_laboratory_eV": 126, "eV_Å²": {"r²SCAN": 206.0, "ZBL": 221.0}}, "Bi on Mn": {"energy_in_the_laboratory_eV": 480, "eV_Å²": {"r²SCAN": 784.0, "ZBL": 841.0}}}}, {"energy_eV": 300, "area_Å²": {"r²SCAN": 3.08, "LDA": 3.05, "PBE0": 3.08, "ωB97M-V": 3.09, "MP2": 3.07, "CCSD(T)": 3.09, "ZBL": 3.29, "Kr–C": 2.96, "Molière": 3.36}, "formulas'_errors_in_%_of_r²SCAN's_area": {"ZBL": 6.8, "Kr–C": -4.0, "Molière": 9.0}, "nuclear_stopping": {"Mn on Bi": {"energy_in_the_laboratory_eV": 379, "eV_Å²": {"r²SCAN": 385.0, "ZBL": 411.0}}, "Bi on Mn": {"energy_in_the_laboratory_eV": 1441, "eV_Å²": {"r²SCAN": 1460.0, "ZBL": 1560.0}}}}, {"energy_eV": 1000, "area_Å²": {"r²SCAN": 1.68, "LDA": 1.67, "PBE0": 1.68, "ωB97M-V": 1.68, "MP2": 1.68, "CCSD(T)": 1.68, "ZBL": 1.82, "Kr–C": 1.66, "Molière": 1.96}, "formulas'_errors_in_%_of_r²SCAN's_area": {"ZBL": 8.5, "Kr–C": -0.9, "Molière": 16.6}, "nuclear_stopping": {"Mn on Bi": {"energy_in_the_laboratory_eV": 1263, "eV_Å²": {"r²SCAN": 699.0, "ZBL": 758.0}}, "Bi on Mn": {"energy_in_the_laboratory_eV": 4804, "eV_Å²": {"r²SCAN": 2660.0, "ZBL": 2880.0}}}}, {"energy_eV": 3000, "area_Å²": {"r²SCAN": 0.915, "LDA": 0.913, "PBE0": 0.915, "ωB97M-V": 0.915, "MP2": 0.915, "CCSD(T)": 0.916, "ZBL": 0.976, "Kr–C": 0.899, "Molière": 1.06}, "formulas'_errors_in_%_of_r²SCAN's_area": {"ZBL": 6.7, "Kr–C": -1.7, "Molière": 16.3}, "nuclear_stopping": {"Mn on Bi": {"energy_in_the_laboratory_eV": 3789, "eV_Å²": {"r²SCAN": 1140.0, "ZBL": 1220.0}}, "Bi on Mn": {"energy_in_the_laboratory_eV": 14412, "eV_Å²": {"r²SCAN": 4350.0, "ZBL": 4640.0}}}}]}, "electronic_states": {"about": "In r²SCAN. The screening is the energy as a share of the bare nuclei's repulsion. The spin is the excess of electrons with one spin over those with the other, or 2S. Where S² is well over S(S + 1), the determinant mixes several spin states, and its spin needn't be the true ground state's. Other methods' spins are given where their lowest configuration's differs. A dipole is positive if the second atom's end is. The next configuration's energy is over the lowest's, and is given only where one that was run lies within 1 eV. It has to differ in its numbers of σ, π, δ or φ electrons, or of doubly filled orbitals.", "values": [{"distance_Å": 0.35, "screening": 0.088, "electrons": "39 σ, 45 π, 20 δ, 4 φ", "spin": 2, "S²": 2.01, "highest_filled_level_eV": -2.85, "dipole_D": -1.58, "next_configuration_eV": 0.32, "starts_tried": 16}, {"distance_Å": 0.4, "screening": 0.0688, "electrons": "40 σ, 44 π, 20 δ, 4 φ", "spin": 0, "S²": 0.0, "highest_filled_level_eV": -3.33, "dipole_D": 1.03, "next_configuration_eV": 0.26, "starts_tried": 14}, {"distance_Å": 0.45, "screening": 0.0548, "electrons": "40 σ, 44 π, 20 δ, 4 φ", "spin": 0, "S²": 0.0, "highest_filled_level_eV": -3.91, "dipole_D": 2.51, "starts_tried": 12}, {"distance_Å": 0.5, "screening": 0.0442, "electrons": "40 σ, 44 π, 20 δ, 4 φ", "spin": 0, "S²": 0.0, "highest_filled_level_eV": -4.54, "dipole_D": 3.56, "starts_tried": 7}, {"distance_Å": 0.6, "screening": 0.0288, "electrons": "40 σ, 44 π, 20 δ, 4 φ", "spin": 0, "S²": 0.0, "highest_filled_level_eV": -4.34, "dipole_D": 3.87, "starts_tried": 8}, {"distance_Å": 0.7, "screening": 0.019, "electrons": "39 σ, 45 π, 20 δ, 4 φ", "spin": 2, "S²": 2.01, "highest_filled_level_eV": -3.73, "dipole_D": 0.3, "spin_in_other_methods": {"ωB97M-V": 0, "MP2": 0, "CCSD(T)": 0}, "next_configuration_eV": 0.36, "starts_tried": 12}, {"distance_Å": 0.8, "screening": 0.013, "electrons": "39 σ, 45 π, 20 δ, 4 φ", "spin": 2, "S²": 2.02, "highest_filled_level_eV": -4.55, "dipole_D": 1.49, "next_configuration_eV": 0.25, "starts_tried": 15}, {"distance_Å": 0.9, "screening": 0.00919, "electrons": "38 σ, 46 π, 20 δ, 4 φ", "spin": 2, "S²": 2.01, "highest_filled_level_eV": -4.89, "dipole_D": -2.27, "starts_tried": 16}, {"distance_Å": 1.0, "screening": 0.00666, "electrons": "38 σ, 46 π, 20 δ, 4 φ", "spin": 2, "S²": 2.0, "highest_filled_level_eV": -5.48, "dipole_D": -2.49, "next_configuration_eV": 0.75, "starts_tried": 16}, {"distance_Å": 1.1, "screening": 0.00484, "electrons": "38 σ, 46 π, 20 δ, 4 φ", "spin": 2, "S²": 2.01, "highest_filled_level_eV": -5.28, "dipole_D": -2.87, "spin_in_other_methods": {"Hartree–Fock": 4}, "next_configuration_eV": 0.24, "starts_tried": 20}, {"distance_Å": 1.2, "screening": 0.00349, "electrons": "39 σ, 46 π, 19 δ, 4 φ", "spin": 4, "S²": 6.02, "highest_filled_level_eV": -5.29, "dipole_D": -1.01, "spin_in_other_methods": {"LDA": 0}, "next_configuration_eV": 0.29, "starts_tried": 51}, {"distance_Å": 1.3, "screening": 0.00251, "electrons": "39 σ, 46 π, 19 δ, 4 φ", "spin": 4, "S²": 6.02, "highest_filled_level_eV": -4.67, "dipole_D": -0.74, "spin_in_other_methods": {"LDA": 0, "Hartree–Fock": 6, "MP2": 0, "CCSD(T)": 0}, "next_configuration_eV": 0.18, "starts_tried": 56}, {"distance_Å": 1.4, "screening": 0.00179, "electrons": "40 σ, 46 π, 18 δ, 4 φ", "spin": 6, "S²": 12.01, "highest_filled_level_eV": -5.2, "dipole_D": -0.03, "spin_in_other_methods": {"LDA": 2}, "next_configuration_eV": 0.22, "starts_tried": 47}, {"distance_Å": 1.5, "screening": 0.00125, "electrons": "40 σ, 46 π, 18 δ, 4 φ", "spin": 6, "S²": 12.01, "highest_filled_level_eV": -4.9, "dipole_D": -0.41, "spin_in_other_methods": {"LDA": 4}, "next_configuration_eV": 0.34, "starts_tried": 42}, {"distance_Å": 1.6, "screening": 0.000865, "electrons": "40 σ, 46 π, 18 δ, 4 φ", "spin": 6, "S²": 12.02, "highest_filled_level_eV": -4.71, "dipole_D": -0.78, "spin_in_other_methods": {"LDA": 2}, "next_configuration_eV": 0.35, "starts_tried": 42}, {"distance_Å": 1.8, "screening": 0.000376, "electrons": "41 σ, 45 π, 18 δ, 4 φ", "spin": 4, "S²": 6.41, "highest_filled_level_eV": -4.39, "dipole_D": -1.87, "spin_in_other_methods": {"LDA": 2, "ωB97M-V": 2, "MP2": 2, "CCSD(T)": 2}, "next_configuration_eV": 0.21, "starts_tried": 36}, {"distance_Å": 2.0, "screening": 0.000105, "electrons": "41 σ, 45 π, 18 δ, 4 φ", "spin": 4, "S²": 6.63, "highest_filled_level_eV": -4.26, "dipole_D": -2.39, "next_configuration_eV": 0.39, "starts_tried": 32}, {"distance_Å": 2.2, "screening": -2.88e-05, "electrons": "41 σ, 45 π, 18 δ, 4 φ", "spin": 4, "S²": 6.84, "highest_filled_level_eV": -4.17, "dipole_D": -2.77, "next_configuration_eV": 0.49, "starts_tried": 30}, {"distance_Å": 2.4, "screening": -8.66e-05, "electrons": "41 σ, 45 π, 18 δ, 4 φ", "spin": 4, "S²": 7.01, "highest_filled_level_eV": -4.07, "dipole_D": -3.11, "next_configuration_eV": 0.47, "starts_tried": 39}]}, "convergence_with_the_basis": [{"distance_Å": 0.5, "r²SCAN_eV": {"double_zeta": 2693.1, "triple_zeta": 2643.9, "quadruple_zeta": 2638.6}, "triple_over_quadruple_in_%": 0.2}, {"distance_Å": 0.9, "r²SCAN_eV": {"double_zeta": 312.2, "triple_zeta": 305.1, "quadruple_zeta": 303.6}, "triple_over_quadruple_in_%": 0.5}, {"distance_Å": 1.5, "r²SCAN_eV": {"double_zeta": 25.22, "triple_zeta": 24.87, "quadruple_zeta": 24.8}, "triple_over_quadruple_in_%": 0.3}, {"distance_Å": 2.0, "r²SCAN_eV": {"double_zeta": 1.609, "triple_zeta": 1.575, "quadruple_zeta": 1.553}, "triple_over_quadruple_in_%": 1.4}], "against_VASP": {"about": "How close VASP's PAW files can come. These are other runs than those above: r²SCAN without spin and with Fermi smearing of 0.3 eV, for the pair and its atoms, so that both codes treat spin and occupations alike. The values are free energies. VASP had its PBE-made files, a cubic box of 11 Å and the stated cutoff. Its error is against PySCF with all electrons, and includes those of its frozen cores, its overlapping spheres, its cutoff and its box, and that of PySCF's basis. The box's reached 3.5% in tests with Cs, at 3 eV. VASP's error is given as a percentage only where the all-electron repulsion is over 3 eV. A null is a run that didn't converge or finish, as VASP's may not where its spheres overlap far.", "values": [{"distance_Å": 1.0, "all_electrons_eV": 193.5, "VASP_eV": {"Mn and Bi at 400 eV": 14.53, "Mn_pv and Bi_d at 400 eV": 88.65, "Mn_sv_GW and Bi_sv_GW at 900 eV": 221.7}, "error_in_%": {"Mn and Bi at 400 eV": -92.5, "Mn_pv and Bi_d at 400 eV": -54.2, "Mn_sv_GW and Bi_sv_GW at 900 eV": 14.6}}, {"distance_Å": 1.1, "all_electrons_eV": 126.2, "VASP_eV": {"Mn and Bi at 400 eV": 9.989, "Mn_pv and Bi_d at 400 eV": 57.42, "Mn_sv_GW and Bi_sv_GW at 900 eV": 135.2}, "error_in_%": {"Mn and Bi at 400 eV": -92.1, "Mn_pv and Bi_d at 400 eV": -54.5, "Mn_sv_GW and Bi_sv_GW at 900 eV": 7.2}}, {"distance_Å": 1.2, "all_electrons_eV": 81.66, "VASP_eV": {"Mn and Bi at 400 eV": 8.363, "Mn_pv and Bi_d at 400 eV": 40.78, "Mn_sv_GW and Bi_sv_GW at 900 eV": 85.07}, "error_in_%": {"Mn and Bi at 400 eV": -89.8, "Mn_pv and Bi_d at 400 eV": -50.1, "Mn_sv_GW and Bi_sv_GW at 900 eV": 4.2}}, {"distance_Å": 1.3, "all_electrons_eV": 52.24, "VASP_eV": {"Mn and Bi at 400 eV": 7.8, "Mn_pv and Bi_d at 400 eV": 30.63, "Mn_sv_GW and Bi_sv_GW at 900 eV": 54.11}, "error_in_%": {"Mn and Bi at 400 eV": -85.1, "Mn_pv and Bi_d at 400 eV": -41.4, "Mn_sv_GW and Bi_sv_GW at 900 eV": 3.6}}, {"distance_Å": 1.4, "all_electrons_eV": 33.21, "VASP_eV": {"Mn and Bi at 400 eV": 7.223, "Mn_pv and Bi_d at 400 eV": 22.95, "Mn_sv_GW and Bi_sv_GW at 900 eV": 34.15}, "error_in_%": {"Mn and Bi at 400 eV": -78.2, "Mn_pv and Bi_d at 400 eV": -30.9, "Mn_sv_GW and Bi_sv_GW at 900 eV": 2.8}}, {"distance_Å": 1.5, "all_electrons_eV": 20.57, "VASP_eV": {"Mn and Bi at 400 eV": 5.986, "Mn_pv and Bi_d at 400 eV": 16.31, "Mn_sv_GW and Bi_sv_GW at 900 eV": 20.99}, "error_in_%": {"Mn and Bi at 400 eV": -70.9, "Mn_pv and Bi_d at 400 eV": -20.7, "Mn_sv_GW and Bi_sv_GW at 900 eV": 2.0}}, {"distance_Å": 1.6, "all_electrons_eV": 11.94, "VASP_eV": {"Mn and Bi at 400 eV": 4.137, "Mn_pv and Bi_d at 400 eV": 10.57, "Mn_sv_GW and Bi_sv_GW at 900 eV": 12.17}, "error_in_%": {"Mn and Bi at 400 eV": -65.4, "Mn_pv and Bi_d at 400 eV": -11.5, "Mn_sv_GW and Bi_sv_GW at 900 eV": 1.9}}, {"distance_Å": 1.8, "all_electrons_eV": 2.195, "VASP_eV": {"Mn and Bi at 400 eV": 0.326, "Mn_pv and Bi_d at 400 eV": 2.302, "Mn_sv_GW and Bi_sv_GW at 900 eV": 2.287}}, {"distance_Å": 2.0, "all_electrons_eV": -1.891, "VASP_eV": {"Mn and Bi at 400 eV": -2.238, "Mn_pv and Bi_d at 400 eV": -1.801, "Mn_sv_GW and Bi_sv_GW at 900 eV": -1.848}}, {"distance_Å": 2.2, "all_electrons_eV": -3.296, "VASP_eV": {"Mn and Bi at 400 eV": -3.349, "Mn_pv and Bi_d at 400 eV": -3.248, "Mn_sv_GW and Bi_sv_GW at 900 eV": -3.269}}]}, "notes_on_the_results": {"doubts": ["At 1.3 Å a coupled-cluster amplitude is over 0.25, so one determinant describes the pair poorly, and MP2 and CCSD(T) are less sure there."]}, "run_times": ["a free atom's levels in PySCF, in r²SCAN and then Hartree–Fock, to choose its frozen core, 2 runs (1 atoms): 7 to 11 s each on 16 vCPUs (AMD EPYC, Intel Xeon).", "all-electron runs of a free atom in PySCF: a search of its configurations in r²SCAN, and then LDA, PBE0, ωB97M-V, Hartree–Fock, MP2 and CCSD(T), 2 runs (1 atoms): 37 to 87 s each on 16 vCPUs (AMD EPYC).", "all-electron runs of the pair at each distance in PySCF: a search of its configurations in r²SCAN, and then LDA, PBE0, ωB97M-V, Hartree–Fock, MP2 and CCSD(T) (2 atoms): 14,910 s on 32 vCPUs (AMD EPYC).", "a search of the pair's configurations, in all-electron Hartree–Fock in PySCF (2 atoms): 5,401 s on 32 vCPUs (AMD EPYC).", "all-electron runs of a free atom in PySCF, from each high-spin filling of its s and d orbitals: r²SCAN, LDA, PBE0, ωB97M-V, Hartree–Fock, MP2 and CCSD(T) (1 atoms): 79 s on 16 vCPUs (Intel Xeon).", "all-electron r²SCAN single points without spin in PySCF, of the pair and its atoms (2 atoms): 438 s on 16 vCPUs (AMD EPYC)."]}